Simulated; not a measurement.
{"formula": "(NH4)2ReF6", "space_group": "P-3m1", "property": "band gap", "method": {"name": "HSE06, without phonons or spin–orbit coupling", "program": "dft", "known_error": "In our one test on a magnet of a 4d or 5d metal HSE06's gap was about 2 eV wider than the measured one, and in 44 magnetic insulators of 3d metals it missed by 0.7 eV on average."}, "notes": ["Whether the gap is direct is judged in the zone of the magnetic cell, which is twice as large as the crystal's primitive cell and folds its bands.", "Excitations within a partly filled d shell can absorb light far below this gap.", "Spin–orbit coupling, which is left out, may change this gap.", "The remaining notes are on the crystal's structure and ground state.", "The magnetic orders were compared without spin–orbit coupling, which is strong on Re, and can change which is lowest.", "r²SCAN+rVV10 can choose the wrong magnetic order, or give one to a crystal that really has none."], "structure": {"cell": {"a": 5.946, "c": 4.62}, "sites": [["N", "2d", "1/3", "2/3", 0.2961], ["H", "2d", "1/3", "2/3", 0.0746], ["H", "6i", 0.2403, 0.7597, 0.374], ["Re", "1a", 0, 0, 0], ["F", "6i", 0.1586, 0.8414, 0.7654]], "relaxed_in": "r²SCAN+rVV10", "starting_structure": "a calculated one from the Open Quantum Materials Database"}, "values": {"band_gap_eV": 4.14, "gap_type": "indirect", "least_direct_gap_eV": 4.18, "band_gap_with_spin_orbit_eV": null}, "ground_state": {"method": "r²SCAN+rVV10", "program": "dft", "energy_above_hull_meV_per_atom": 0, "band_gap_eV": 2.66, "band_gap_with_spin_orbit_eV": 2.3, "magnetic_order": "antiferromagnetic"}, "notes_on_the_results": {"notes": ["HSE06 with spin–orbit coupling isn't set up here for magnets. The change that the coupling makes in r²SCAN+rVV10 would leave a gap of 3.79 eV, but what it does to this partly filled shell there needn't hold in HSE06."]}, "run_times": {"this_property": ["HSE06 single point with band energies (34 atoms, 30 k-points, bands at 6 k-points, spin-polarised): 71 s on 16 vCPUs (Intel Xeon)."]}}